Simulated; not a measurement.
{"formula": "Sc8PSe3S4", "space_group": "R-3m", "property": "optical response and colour of a metal", "method": {"name": "r²SCAN", "program": "dft", "known_error": "In our tests on 21 metals, its reflectance near 633 nm missed the measured one by 4 percentage points in the median, but by 19 to 28 in copper, TiN and AuAl₂, and in an earlier test by 38 in VN."}, "notes": ["The spectrum is that of independent particles, without local fields or spin–orbit coupling. The free electrons' damping isn't calculated, but taken as 0.1 eV. The transitions between bands are smeared by 0.1 eV, and their lifetimes, which would smooth peaks and dips, are left out.", "A reflectance is a flat surface's at normal incidence, and the colour is that of its mirror reflection in daylight. They and ε are means over polarisations. The film is free-standing and has that mean ε, and the sunlight is AM1.5G. The sphere is far smaller than the wavelength, and a value for a range is a mean over photon energy. The dip is the lowest clear local minimum from 390 to 750 nm, and its place is only rough.", "The lowest plasmon is taken as the first energy at which ε₁ rises through zero with an ε₂ under 2, or under 5 if that zero is sharp. The strongest peak of energy loss can lie far higher. Over 8 eV ε₁ often grazes zero, so the plasmon can be many eV wide, and another zero could have counted. Its energy hasn't been tested against measurement."], "values": {"unscreened_plasma_energy_of_free_electrons_eV": 3.73, "least_unscreened_plasma_energy_over_polarisations_eV": 3.62, "polarisation_of_plasmon_and_onset": "none, as they are those of the mean ε", "lowest_plasmon_eV": 19.02, "interband_onset_eV": null, "reflectance_percent": {"450 nm": 13, "550 nm": 36, "633 nm": 54, "650 nm": 56}, "permittivity_at_633_nm": {"ε1": -3.8, "ε2": 4.6}, "dip_in_reflectance": {"wavelength_nm": 470, "reflectance_percent": 11}, "interband_ε2": {"0.5 eV": 51, "0.75 eV": 35, "1 eV": 18, "1.25 eV": 10, "1.5 eV": 8.4, "2 eV": 4.2, "3 eV": 3.0, "5 eV": 8.3}, "plasmonic_quality_−ε1/ε2_at_633_nm": 0.83, "colour_CIELAB": {"L*": 67, "a*": 12, "b*": 40, "C*": 41}, "sunlight_absorbed_by_an_opaque_piece_percent": 46, "daylight_through_a_10_nm_film_percent": 70, "width_of_hyperbolic_range_eV": 0.0, "absorption_of_a_small_sphere_in_water_um2_per_um3": {"400 to 700 nm": 31, "700 to 1350 nm": 11}, "mean_interband_ε2_from_800_to_2500_nm": 23}, "structure": {"cell": {"a": 7.534, "c": 18.384}, "sites": [["Sc", "6c", 0, 0, 0.2407], ["Sc", "18h", 0.1571, 0.8429, 0.0867], ["P", "3a", 0, 0, 0], ["Se", "9e", 0.5, 0, 0], ["S", "3b", 0, 0, 0.5], ["S", "9d", 0.5, 0, 0.5]], "relaxed_in": "r²SCAN", "starting_structure": "a calculated one from the Alexandria database"}, "ground_state": {"method": "r²SCAN", "program": "dft", "energy_above_hull_meV_per_atom": 32, "magnetic_order": "none"}, "notes_on_the_results": {"notes": ["The free electrons' plasma energy is 3.73 eV (3.8 across c and 3.6 along c). The mean ε₁ first rises through zero at 2.42 eV, but with an ε₂ of 2.5 that is too damped to count as a plasmon. With such a loss a zero counts only if its width is under a fifth of its energy, and this one's width is 0.58 eV. The lowest zero that is sharp, or has little loss, is the plasmon at 19.02 eV.", "Up to 8 eV, the mean ε₂ of the transitions between bands has a local peak of 8.3 at 5.0 eV. It is already over 1 at 0.3 eV, the lowest energy that is looked at, so no onset is given. A clear window, in which it stays under 1 just above the plasmon, is looked for only where the plasmon lies under 5 eV.", "At 633 nm, depending on the polarisation, it reflects 52% across c and 57% along c, a contrast of 5 points.", "Between 0.5 and 5 eV, a small sphere of it in water absorbs with its most prominent peak at 2.12 eV, where its cross-section for each volume is 54 μm² per μm³ and ε is −2.9 + 4.0i for the polarisation that absorbs most. The sphere's plasmon needs ε₁ near −3.5 and a small ε₂.", "From 7.90 eV to 8 eV, the highest that is looked at, ε₁ is negative for one polarisation and positive for another, and that is the widest of several such stretches. But to count as hyperbolic it has to be larger in size than ε₂ in both, and no such range is 0.05 eV wide. Within that stretch it comes nearest at 7.93 eV, where ε is −0.11 + 6.5i across c and 0.07 + 5.8i along c."]}, "run_times": {"this_property": ["r²SCAN single point with independent-particle optics (16 atoms, 6×6×6 k-mesh, 213 bands, k·p interpolation between the k-points): 2.0 min on 4 vCPUs (AMD EPYC)."]}}